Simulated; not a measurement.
{"formula": "CaCu3Ti4O12", "space_group": "Im-3", "property": "refractive index and optical absorption", "method": {"name": "r²SCAN by independent particles, moved to HSE06's gap, without excitons, local fields, phonons or spin–orbit coupling", "program": "dft", "known_error": "We have no test on magnets, and in our tests on 54 other crystals with direct gaps over 1.2 eV, it missed the refractive index measured below the gap by 3% on average."}, "notes": ["The onsets share the error of HSE06's gap. In our tests on nine magnetic oxides of copper, HSE06's gap was always wider than the measured one, by 1.4 eV on average.", "The remaining notes are on the crystal's structure and ground state.", "r²SCAN can choose the wrong magnetic order, or give one to a crystal that really has none."], "caution": "Some of these results are doubtful; see the notes after them.", "structure": {"cell": {"a": 7.387}, "sites": [["Ca", "2a", 0, 0, 0], ["Cu", "6b", 0, 0.5, 0.5], ["Ti", "8c", 0.25, 0.25, 0.25], ["O", "24g", 0, 0.1777, 0.3032]], "relaxed_in": "r²SCAN", "starting_structure": "a measured one from the Crystallography Open Database"}, "values": {"refractive_index_at_long_wavelengths": 2.35, "electronic_permittivity": 5.53, "refractive_index_at_589_nm": 2.45, "abbe_number": 17, "onset_of_direct_absorption_at_1_per_μm_eV": 3.56, "onset_above_band_gap_eV": 0.33, "onset_of_direct_absorption_at_10_per_μm_eV": 3.62, "direct_absorption_at_589_nm_per_μm": 0, "efficiency_of_an_ideal_solar_cell_0.5_μm_thick_by_direct_absorption_percent": 1.2}, "measured": ["The measured electronic permittivity is 6.5 ± 0.5, from 5 to 295 K, by infrared reflectivity, on a single crystal (Kant et al., arXiv:0709.1065, 2007).", "Measured: electronic permittivity 6.5 (perovskite-derived cubic, single crystal, infrared reflectivity fit).", "Measured on CaCu3Ti4O12 (Im-3): refractive index 2.85 (film, at 532 nm)."], "ground_state": {"method": "r²SCAN", "program": "dft", "energy_above_hull_meV_per_atom": 11, "magnetic_order": "antiferromagnetic"}, "notes_on_the_results": {"notes": ["Every transition is moved up by 2.04 eV, which makes the least direct gap 3.33 eV, as in HSE06. The band gap in HSE06 is 3.23 eV, and without phonons nothing is absorbed between the two.", "The transition across r²SCAN's least direct gap is forbidden or nearly so: its Kane energy 2|p|²/m is under 0.01 eV. The first transition at that point whose mean Kane energy is 1 eV or more lies 2.17 eV higher.", "Up to 10 eV, the mean ε₂, smoothed, has peaks of 3.4 at 3.7 eV, 7.9 at 6.1 eV and 5.1 at 8.2 eV.", "The shift exceeds the gap that it corrects, so the strength of the absorption near the edge is uncertain. Where that absorption is strong, the index is uncertain too, even at long wavelengths. In a magnet one shift for all transitions is crude, and those within an ion's own shell, which colour many such crystals, are missing.", "The remaining notes are on the crystal's structure and ground state.", "Without a U, the gap in r²SCAN of a compound with moments on an open d shell can be several times too narrow."]}, "run_times": {"this_property": ["HSE06 single point with band energies (40 atoms, 3×3×3 k-mesh, bands at 3 k-points, spin-polarised): 3.6 min on 32 vCPUs (AMD EPYC).", "r²SCAN single point with independent-particle optics, 2 runs (40 atoms, 108 k-points, spin-polarised): 24 s (1 k-point for the optics, 99 empty bands) and 14 min (148 empty bands) on 16 vCPUs (AMD EPYC).", "Together these used 5.6 vCPU-hours."]}}